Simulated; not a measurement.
{"formula": "AlO(OH)", "space_group": "Pmn2_1", "property": "relaxed structure and ground state", "method": {"name": "r²SCAN", "program": "VASP 6.6.1", "in_general": "The crystal is relaxed with density functional theory in VASP, a plane-wave PAW code, using r²SCAN, a meta-GGA functional, with spin. DFT starts from a learned potential's guess (PET-MAD or PET-OMat) where that lies near the starting structure, and from the starting structure too where the guess goes far. A few collinear magnetic orders are tried wherever a moment survives, and the relaxation keeps the starting symmetry unless such an order lowers it. All this is at 0 K, for perfectly ordered crystals, without zero-point energy, spin–orbit coupling, a Hubbard U or long-range dispersion forces. VASP gives the energies, forces and stresses, and our own optimiser moves the atoms and the cell, with the stress corrected for the finite cutoff."}, "structure": {"cell": {"a": 2.83, "b": 4.221, "c": 4.71}, "sites": [["Al", "2a", 0, 0.2242, 0], ["O", "2a", 0, 0.001, 0.3415], ["O", "2a", 0, 0.5005, 0.6456], ["H", "2a", 0, 0.3055, 0.5174]], "relaxed_in": "r²SCAN", "starting_structure": "a measured one from the Crystallography Open Database", "before_relaxation": {"space_group": "Pmn2_1", "cell": {"a": 2.832, "b": 4.224, "c": 4.712}, "sites": [["Al", "2a", 0, 0.2251, 0], ["O", "2a", 0, 0.0013, 0.344], ["O", "2a", 0, 0.5008, 0.647], ["H", "2a", 0, 0.3002, 0.5166]]}}, "values": {"volume_Å3_per_atom": 7.03, "density_g_per_cm3": 3.54, "formation_energy_eV_per_atom": -2.482, "cohesive_energy_eV_per_atom": 5.37, "band_gap_eV": 6.91, "least_direct_gap_eV": 6.91, "magnetic_order": "none"}, "measured": ["Measured at an unlisted temperature: a = 2.832 Å, b = 4.224 Å and c = 4.712 Å (Komatsu et al., Physics and Chemistry of Minerals 38, 727, 2011; COD 1544547). That crystal was made under high pressure. The relaxed volume is 0.2% smaller. In the measured cell, the relaxed fractional coordinates put every atom within 0.03 Å of its measured place."], "notes_on_the_results": {"notes": ["Relaxed AlO(OH): space group Pmn2_1, 8 atoms in the primitive cell, 7.03 Å³ per atom, 3.54 g/cm³", "Neighbours: Al has 6 O (3 at 1.86, 2 at 1.96 and 1 at 2.04 Å) [AlO₆ octahedron, angles 84 to 99°]. O1 has 1 H at 1.53 Å on another atom and 3 Al at 1.86 Å. O2 has 1 H at 1.02 Å and 3 Al (2 at 1.96 and 1 at 2.04 Å). H has 1 O at 1.02 Å, and faces 1 O at 1.53 Å (O–H···O 177°). The shortest Al–Al distance is 2.83 Å.", "Formation energy: −2.482 eV per atom, from fcc Al (space group Fm-3m), O₂ molecules and H₂ molecules.", "Magnetism: no moments survive from a start with parallel spins.", "Band gap (r²SCAN): 6.91 eV, direct, at Γ."]}, "run_times": {"this_calculation": ["VASP, r²SCAN single point, 2 runs (8 atoms): 45 s (350 k-points) and 46 s (90 k-points, spin-polarised, light settings) on 4 vCPUs (AMD EPYC).", "The learned potential PET-OMat, finite-difference Hessian to precondition DFT's relaxation (8 atoms): 12 s on 4 vCPUs (AMD EPYC).", "VASP, r²SCAN relaxation (8 atoms, 90 k-points, 2 steps): 47 s on 4 vCPUs (AMD EPYC).", "VASP, r²SCAN single point with band energies (8 atoms, 144 k-points, bands at 214 k-points): 2.1 min on 4 vCPUs (AMD EPYC).", "Together these used 18 vCPU-minutes."]}}